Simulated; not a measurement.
{"formula": "RhIrPd", "space_group": "P-3m1", "property": "relaxed structure and formation energy", "method": {"name": "r²SCAN", "program": "dft", "known_error": "On alloys and other crystals with few anions or none in our tests, it missed measured formation enthalpies by 0.05 eV per atom and volumes by 1.5% on average. Its competing phases and elements may have used any of our builds. Put on one zero, their energies agreed within 0.13 meV per atom in nine of ten, but about one magnetic run in fifty ended in another state."}, "notes": ["A learned potential took the relaxation's first steps, and DFT finished it. No distortion of lower symmetry was looked for, except any that an order of spins or orbitals brings, so the crystal may be unstable against one.", "The values with spin–orbit coupling rest on a further run, with no atom moved. All the others leave it out.", "The hull is built from a list of measured and predicted phases of these elements, in the same method. Most of those were relaxed by a learned potential and then loosely by DFT, which in a few left the potential's cell as it was.", "In our tests the cohesive energies of 22 transition metals missed by 0.4 eV per atom on average, and a compound carries its elements' errors in proportion.", "The states at the Fermi level are averaged over about 0.1 eV.", "The formation energy is relative to fcc Rh, fcc Ir and fcc Pd (ferromagnetic in r²SCAN, unlike the real metal; the moments lower that metal by about 10 meV per Pd atom).", "Our list of phases has no other structure of this formula, so none was compared."], "structure": {"cell": {"a": 2.719, "c": 13.355}, "sites": [["Rh", "2c", 0, 0, 0.2448], ["Ir", "2d", "1/3", "2/3", 0.0823], ["Pd", "2d", "1/3", "2/3", 0.5864]], "relaxed_in": "r²SCAN", "before_relaxation": {"source": "a calculated one from the Alexandria database", "space_group": "P-3m1", "cell": {"a": 2.744, "c": 13.505}, "sites": [["Rh", "2c", 0, 0, 0.2445], ["Ir", "2d", "1/3", "2/3", 0.0819], ["Pd", "2d", "1/3", "2/3", 0.5862]]}}, "values": {"formation_energy_eV_per_atom": 0.011, "energy_above_hull_meV_per_atom": 29, "cohesive_energy_eV_per_atom": 5.54, "band_gap_eV": 0.0, "states_at_fermi_level_per_eV_per_atom": 1.34, "unenhanced_sommerfeld_coefficient_mJ_per_K2_per_mol_of_atoms": 3.17, "density_g_per_cm3": 15.59, "volume_Å3_per_atom": 14.26, "magnetic_order": "none", "formation_energy_with_spin_orbit_eV_per_atom": 0.009, "band_gap_with_spin_orbit_eV": 0.0, "states_at_fermi_level_with_spin_orbit_per_eV_per_atom": 1.34, "dimensions_of_bonding": 3, "is_polar": false, "nearest_neighbours_Å": {"Rh–Ir": 2.68, "Pd–Pd": 2.72}, "neighbours": {"Rh": "3 Ir at 2.68 Å, 6 Rh at 2.72 Å and 3 Pd at 2.75 Å [cuboctahedron]", "Ir": "3 Rh at 2.68 Å and 9 Ir (3 at 2.70 and 6 at 2.72 Å) [cuboctahedron]", "Pd": "9 Pd (6 at 2.72 and 3 at 2.79 Å) and 3 Rh at 2.75 Å [cuboctahedron]"}, "lowest_mixture_of_other_formulas": [{"formula": "Rh4Ir5", "space_group": "I4/mmm", "share_of_atoms": 0.5, "formation_energy_eV_per_atom": -0.028, "structure_is_from": "OQMD"}, {"formula": "Pd", "share_of_atoms": 0.333}, {"formula": "Rh2Ir", "space_group": "Immm", "share_of_atoms": 0.167, "formation_energy_eV_per_atom": -0.025, "structure_is_from": "Alexandria"}], "energy_above_that_mixture_meV_per_atom": 29}, "notes_on_the_results": {"notes": ["No lower state came from starting with parallel or opposed spins."]}, "run_times": {"relaxation_and_ground_state": ["The learned potential PET-MAD, first guess at the structure, which DFT may not use (6 atoms): 13 s on 4 vCPUs (AMD EPYC).", "r²SCAN single point, 14 runs (6 atoms): from 8 s (441 k-points, light settings) to 20 s (441 k-points, spin-polarised, light settings) on 4 vCPUs (AMD EPYC), summing to 3.3 min.", "r²SCAN single point, 4 runs (spin-polarised, light settings): from 13 s (12 atoms, 288 k-points) to 58 s (24 atoms, 192 k-points) on 16 vCPUs (AMD EPYC), summing to 1.8 min.", "r²SCAN relaxation (6 atoms, 576 k-points, 5 steps): 16 s on 4 vCPUs (AMD EPYC).", "r²SCAN single point with band energies (6 atoms, 588 k-points, bands at 231 k-points): 18 s on 4 vCPUs (AMD EPYC).", "r²SCAN single point with density of states (6 atoms, 324 k-points, 2,592-point k-mesh for the density of states): 14 s on 4 vCPUs (AMD EPYC).", "r²SCAN+SOC single point with density of states (6 atoms, 324 k-points, 2,592-point k-mesh for the density of states): 18 s on 16 vCPUs (AMD EPYC).", "Together these used 50 vCPU-minutes."]}}